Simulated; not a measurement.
{"formula": "SnMoO4", "space_group": "I4_1md", "property": "surface energy and work function", "of": {"face": "(1 0 1)", "terminations": ["half a plane of O, with SnO2 at 0.27 Å, O at 0.53 Å and Mo at 1.42 Å beneath it as cut", "half a plane of O, with Sn at 0.89 Å beneath it as cut"]}, "method": {"name": "r²SCAN on a slab", "program": "dft", "known_error": "In our r²SCAN tests on four faces of Fe and Ni, work functions were 0.25 to 1.0 eV too low, and Fe's mean surface energy matched measurement; other magnets' are untested."}, "notes": ["The slab was started in the crystal's magnetic order, and no other was tried at the face.", "The surface stress is rough: in our test on one face of a metal, it went from 0.8 to 1.9 N/m with the mesh and the thickness.", "The moments are sizes, for each element's outermost atoms, however deep those lie. Each is within a sphere whose radius is about 0.4 of its atom's shortest bond, so a change in that bond at the face changes the value by that alone.", "The cut leaves half of one plane on each side, and a face that ends in a whole plane can have very different values.", "The cut breaks 14.7 Sn–O (2.04 to 2.09 Å) and 3.3 Mo–O (2.01 to 2.05 Å) bonds per nm², for the two new faces together.", "The slab's two sides differ, so its energy and stress are their means, and any pair of numbers is in the order of the terminations.", "The slab is bare and stoichiometric. A learned potential (PET-OMat) chose its cut and starting positions, from which r²SCAN relaxed it, with its middle held. A reconstruction may have been missed, and no other thickness was tried.", "The values leave out spin–orbit coupling.", "The remaining notes are on the crystal's structure and ground state.", "Without a U, r²SCAN can turn an insulating oxide or halide with moments into a metal.", "r²SCAN can give a metal moments that are too large, or that the real one lacks, and can choose the wrong order."], "caution": "Some of these results are doubtful; see the notes after them.", "structure": {"cell": {"a": 6.639, "c": 6.411}, "sites": [["Sn", "4a", 0, 0, 0], ["Mo", "4a", 0, 0, 0.5002], ["O", "8b", 0, 0.1931, 0.2509], ["O", "8b", 0, 0.1977, 0.7454]], "relaxed_in": "r²SCAN", "starting_structure": "a calculated one, made by putting other elements into a structure from the Materials Project or the Crystallography Open Database and relaxing it with the learned potential PET-OMat", "slab": {"atoms": 72, "thickness_A": 13.8, "surface_cell": {"a": 5.68, "b": 10.98, "gamma": 100.9}}}, "values": {"mean_surface_energy_J_per_m2": 0.88, "work_function_eV": [4.55, 4.35], "mean_tensile_surface_stress_averaged_over_directions_N_per_m": 0.1, "outer_atoms_move_out_from_slab_middle_A": [{"O": -0.13}, {"O": -0.24}], "moment_within_spheres_of_topmost_atoms_μB": [{"Mo": 0.17}, {"Mo": {"least": 0.28, "greatest": 1.05}}], "their_moment_within_spheres_in_the_crystal_μB": [{"Mo": 1.13}, {"Mo": 1.13}]}, "ground_state": {"method": "r²SCAN", "program": "dft", "energy_above_hull_meV_per_atom": 72, "magnetic_order": "ferromagnetic"}, "notes_on_the_results": {"notes": ["Relaxing moves O atoms by up to 1.4 Å, so the values are of a face that has rearranged, and may no longer end as it was cut.", "The final run leaves forces of up to 0.53 eV/Å, so the slab isn't fully relaxed.", "Another cut of this face gives 0.97 J/m², as the mean of its two sides."]}, "run_times": {"this_property": ["The learned potential PET-OMat, first guess at the structure, which DFT may not use (12 atoms): 8 s on 4 vCPUs (Intel Xeon).", "The learned potential PET-OMat, screening and relaxations of candidate slabs, 3 runs (at most 96 atoms): from 89 s (1 face) to 5.2 min (13 faces) on 16 vCPUs, summing to 8.2 min.", "r²SCAN relaxation in a fixed cell, 4 runs (spin-polarised, cell with vacuum): from 2.4 min (36 atoms, 49 k-points, 9 steps) to 11 min (72 atoms, 28 k-points, 10 steps) on 16 vCPUs (AMD EPYC), summing to 22 min.", "r²SCAN single point, 8 runs (spin-polarised): from 65 s (12 atoms, 1,400 k-points) to 11 min (72 atoms, 50 k-points, cell with vacuum) on 16 vCPUs (AMD EPYC), summing to 30 min.", "Together these used 16 vCPU-hours.", "These runs were for 4 cuts of its faces together."]}}